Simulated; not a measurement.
{"formula": "Ti6InSb", "space_group": "Amm2", "property": "electric field gradients and quadrupole couplings", "method": {"name": "r²SCAN", "program": "dft", "known_error": "In our tests on 74 crystals, none a known magnet or with a U, 83 quadrupole couplings lay typically 10% from the measured ones, but small ones can be far off, and in four salts with nearly degenerate d orbitals Fe's Mössbauer splittings were mostly 1.6 to 3 times too large."}, "notes": ["The gradients are for atoms at rest. Vzz is the tensor's principal value of largest size. A coupling is the size of eQVzz/h, for the isotope's tabulated quadrupole moment Q (Stone, IAEA, INDC(NDS)-0833, 2021). A site's number counts its element's sites in the structure's order.", "Spin–orbit coupling is left out, which can move the gradients at and beside In and Sb. In our tests it moved some heavy elements' by next to nothing, and Bi's in Bi₂Se₃ by over half.", "The gradients are those of the magnetic state, whose order, uneven filling of the orbitals or slight distortion can give a site a gradient or an asymmetry that the structure's symmetry forbids. Where it makes a site's atoms differ, the largest is given. An NQR line leaves out the hyperfine field of that order, which would split it.", "The remaining notes are on the crystal's structure and ground state.", "r²SCAN can give a metal moments that are too large, or that the real one lacks, and can choose the wrong order."], "caution": "Some of these results are doubtful; see the notes after them.", "structure": {"cell": {"a": 4.734, "b": 6.137, "c": 9.894}, "sites": [["Ti", "2a", 0, 0, 0], ["Ti", "2b", 0.5, 0, 0.2786], ["Ti", "4d", 0, 0.24, 0.7331], ["Ti", "4e", 0.5, 0.2577, 0.0492], ["In", "2a", 0, 0, 0.473], ["Sb", "2b", 0.5, 0, 0.8069]], "relaxed_in": "r²SCAN", "starting_structure": "a calculated one from the Alexandria database"}, "values": {"sites": {"Ti1": {"Vzz_1e21_V_per_m2": 0.54, "asymmetry": 0.22, "isotope": "49Ti", "quadrupole_coupling_size_MHz": 3.25, "highest_NQR_line_MHz": 0.694}, "Ti2": {"Vzz_1e21_V_per_m2": 3.34, "asymmetry": 0.14, "isotope": "49Ti", "quadrupole_coupling_size_MHz": 19.9, "highest_NQR_line_MHz": 4.26}, "Ti3": {"Vzz_1e21_V_per_m2": -2.61, "asymmetry": 0.38, "isotope": "49Ti", "quadrupole_coupling_size_MHz": 15.6, "highest_NQR_line_MHz": 3.28}, "Ti4": {"Vzz_1e21_V_per_m2": 3.97, "asymmetry": 0.84, "isotope": "49Ti", "quadrupole_coupling_size_MHz": 23.7, "highest_NQR_line_MHz": 4.7}, "In": {"Vzz_1e21_V_per_m2": -1.31, "asymmetry": 0.42, "isotope": "115In", "quadrupole_coupling_size_MHz": 24.5, "highest_NQR_line_MHz": 4.02}, "Sb": {"Vzz_1e21_V_per_m2": 2.85, "asymmetry": 0.74, "Vzz_axis": "along b (towards a neighbouring Ti)", "isotope": "121Sb", "quadrupole_coupling_size_MHz": 37.5, "highest_NQR_line_MHz": 10.4}}}, "ground_state": {"method": "r²SCAN", "program": "dft", "energy_above_hull_meV_per_atom": 4, "magnetic_order": "antiferromagnetic"}, "notes_on_the_results": {"notes": ["By Löwdin's projections, Sb's p orbital along the axis of Vzz holds 1.29 electrons, and the two across it 1.30 each on average. These counts move charge from anions to cations, so they compare only between sites with like neighbours, and to about 0.03 electron. In our tests an imbalance of under 0.2 electron followed the gradient poorly.", "At Ti1, Ti2, Ti3, Ti4 and In, a coarser mesh of k-points may change the gradient by up to a quarter, or by 0.04 × 10²¹ V/m² where it is small.", "Where the asymmetry is near 1, Vzz's sign and axis say little.", "The remaining notes are on the crystal's structure and ground state.", "Against the structure on which the magnetic orders were first compared, the lowest one's relaxation strains the crystal by up to 1.9% and shifts atoms by up to 0.08 Å."]}, "run_times": {"this_property": ["r²SCAN single point with electric field gradients, 2 runs (16 atoms, spin-polarised): 2.9 min (320 k-points) and 4.5 min (640 k-points) on 16 vCPUs (AMD EPYC).", "r²SCAN single point (16 atoms, 336 k-points, spin-polarised): 2.8 min on 16 vCPUs (AMD EPYC).", "Together these used 2.7 vCPU-hours."]}}